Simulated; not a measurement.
{"material": "anatase TiO₂ with 1 Ba for Ti and 2 interstitial H in 16 formula units, in the lowest arrangement found, stress-free", "wanted": "its permittivity, soft modes and gap, as a capacitor's dielectric", "series": ["anatase TiO₂ with 1 Ba for Ti in 16 formula units, made neutral, in the lowest arrangement found, stress-free: what makes it neutral changes", "anatase TiO₂ with 1 M for Ti and 2 interstitial H in 16 formula units, in the lowest arrangement found, stress-free: M changes", "anatase TiO₂ with n times 1 Ba for Ti and 2 interstitial H, in the lowest arrangement found, stress-free: the share changes"], "method": "Plane-wave PAW DFT in VASP 6.6.1 (a patched build, r10), at 0 K and without spin, in a neutral periodic cell, Ti₁₅BaH₂O₃₂. It has a cutoff of 600 eV, mostly the GW potentials, a correction for Pulay stress, and 4 k-points, moved a quarter of a step off Γ. The learned potential PET-MAD relaxed all 300 distinct arrangements of the added and missing atoms. It then searched for distortions from 222 shaken starts, and PBEsol relaxed its lowest 3 minima and went on from the lowest. The arrangements had two searches, of which the second and longer favoured symmetric ones, and replaced the first only if PBEsol put it 3 meV per formula unit lower. Each functional relaxed the atoms and the lattice itself, and went on downhill wherever a vibration at Γ was unstable, alone or with a strain, whose stiffness was taken from the learned potential. So only distortions with this cell's period were tried. Force constants are by central differences: along all 147 directions in PBEsol, and along the soft and polar ones (25 in r²SCAN+rVV10 and 27 in the LDA) in the others, with PBEsol's between the rest. Optical permittivities and Born charges are by perturbation theory, which VASP doesn't have for meta-GGAs. So each permittivity that is labelled r²SCAN+rVV10 has that functional's structure and forces, but PBEsol's optical part and Born charges on that structure. For fields of 1 MV/cm, the atoms are relaxed at fixed strain under the field's forces on their zero-field Born charges, with the symmetry that the field leaves. Gaps are on a finer mesh through Γ. A hybrid's is for the r²SCAN+rVV10 structure, as PBEsol's gap there plus the hybrid's change from it on a coarse mesh. The dielectric-dependent hybrid is PBE0 with its share of exact exchange set to 1 over PBEsol's mean optical permittivity there.", "definitions": "Permittivities are relative and at fixed strain, for one domain with classical ions at 0 K, and have no part from moving walls, hopping defects or carriers. a, b and c are the conventional axes of the ideal anatase structure, as this cell deforms them. Where it shears them, values along a, b and c are along the three perpendicular directions that lie nearest to them. A mean is a third of the trace. A numerical range is for every force constant being 0.1 eV/Å² stiffer or softer, and a permittivity is given as over a value where a direction that carries a dipole is too flat to resolve. The permittivity between two fields is the change in electric displacement over the change in field, each applied to the relaxed cell. An axis's soft mode is the lowest transverse vibration that gives at least a tenth of the ions' permittivity along it, or else the one that gives most. Where several give about a tenth, a slight change in the forces can change which that is. A negative frequency is an imaginary one. A polar distortion is one that allows a polarisation which the ions on their ideal sites wouldn't, and may be only a dopant's off-centring. Shifts are from the nearest ideal sites, less the anions' mean shift. Their polarisation has no part from the electrons, and includes that of the atoms that move around a dopant or vacancy, which isn't ferroelectricity. Space groups hold within 0.012 Å, and coordinations are Hoppe's effective ones. A cell's framework is the bonds of the cations on Ti's sites, up to 1.3 times each one's mean length. The cell counts as its phase while it keeps most of the ideal framework's bonds, gains few others, and keeps roughly its shape, so it may be tilted, distorted, or rebuilt around a dopant.", "known_errors": ["Against measurements, where the first method is judged by marks that were set beforehand. In these checks alone, a cell with any polar distortion counts as having a 1/ε of 0, since none of the measured crystals is ferroelectric.", "1/ε of rutile, anatase, SnO₂ and GeO₂ at room temperature, in r²SCAN+rVV10, PBEsol and the LDA: 7 values are off by a mean 27%, 31% and 21%, or with signs −23%, −31% and −19% (mark 20%). That misses.", "1/ε of rutile, titanates and BaZrO₃ under 50 K, in r²SCAN+rVV10, PBEsol and the LDA: 6 values are off by a mean 32%, 49% and 31%, or with signs −27%, −49% and −2.7% (mark 20%). That misses.", "1/ε between undoped oxides or their axes, in r²SCAN+rVV10, PBEsol and the LDA: 20 changes are off by 23%, 24% and 26% of their mean size (mark 50%); the sign is right in 20, 20 and 20 of 20 (mark 80%). That passes. Scored again afterwards, with each polar cell's own permittivity: 20 changes are off by 24%, 26% and 26% of their mean size; the sign is right in 20, 19 and 20 of 20.", "1/ε with doping or alloying, in rutile, perovskites and MgO, where Al in rutile has only a sign, in r²SCAN+rVV10, PBEsol and the LDA: 7 changes are off by 132%, 122% and 136% of their mean size (mark 50%); the sign is right in 8, 5 and 7 of 10 (mark 80%). That misses. Scored again afterwards, with each polar cell's own permittivity: 7 changes are off by 62%, 72% and 63% of their mean size; the sign is right in 8, 6 and 7 of 10.", "SrTiO₃'s permittivity between ±1 MV/cm at room temperature, from a fit that is probably extrapolated, and which of two directions in rutile a field lowers more, in r²SCAN+rVV10, PBEsol and the LDA: 1 value is off by 39%, 54% and 17%, or with signs 39%, 54% and 17% (mark 30%); the sign is right in 1, 1 and 1 of 1 (mark 100%). That misses.", "Undoped oxides' soft modes at room temperature, in r²SCAN+rVV10, PBEsol and the LDA: 11 values are off by a mean 17%, 27% and 15%, or with signs −14%, −27% and −9% (mark 15%). That misses.", "Undoped oxides' lattice constants at room temperature, in r²SCAN+rVV10, PBEsol and the LDA: 12 values are off by a mean 0.2%, 0.3% and 1.2%, or with signs −0.2%, −0.3% and −1.2% (mark 0.5%). That passes.", "Undoped oxides' optical permittivity, which for the first method is PBEsol's on its structure, in r²SCAN+rVV10, PBEsol and the LDA: 7 values are off by a mean 15%, 16% and 15%, or with signs 15%, 16% and 15% (mark 10%). That misses.", "Undoped oxides' gaps, mostly optical ones, in HSE06, the dielectric-dependent hybrid, r²SCAN+rVV10, PBEsol and the LDA: 18 values are off by a mean 8%, 6%, 29%, 42% and 40%, or with signs −2.6%, 3.0%, −29%, −42% and −40% (mark 10%); 11 changes are off by 38%, 20%, 38%, 48% and 43% of their mean size (mark 50%); the sign is right in 10, 11, 10, 9 and 10 of 11 (mark 80%). That passes.", "A ferroelectric cell's permittivity is that of one frozen domain. So a dopant or strain that makes it more polar can lower it here, and yet raise it at room temperature, by bringing the Curie point nearer. No such permittivity has a check against measurements.", "A finer k-mesh moved a soft mode's force constant by up to 0.1 eV/Å² in rutile, anatase and SrTiO₃, which is about 3% of a permittivity of 100, and 30% of one of 1,000. Equivalent axes can differ by as much. Four cases were repeated whole on finer meshes, which moved their gaps by under 1%.", "In the first 63 repeats in Quantum ESPRESSO, with other potentials, PBEsol's 1/ε differed by a median 3%. Soft crystals differed more: KTaO₃'s permittivity was about 330 here and 2,500 there, and BaO's 109 and 75.", "A doped cell is one arrangement, and not an average over them. So the arrangement, and the cell's shape, can decide the sign of a change, and of a trend with the share.", "The learned potential slightly favours polar forms. Of the first 135 cells that were searched again from another seed, two ended lower, by 1 and 4 meV per formula unit. "], "static_permittivity_along_a_b_c": {"r²SCAN+rVV10": [41.9, 41.9, 28.9], "PBEsol": [44.6, 44.6, 30.6], "LDA": [38.0, 38.0, 27.0]}, "mean_static_permittivity": {"r²SCAN+rVV10": 37.6, "PBEsol": 39.9, "LDA": 34.3}, "principal_static_permittivities": {"r²SCAN+rVV10": [28.2, 41.6, 42.9], "PBEsol": [29.9, 43.9, 45.9], "LDA": [26.6, 37.6, 38.8]}, "optical_permittivity_along_a_b_c": {"PBEsol on the r²SCAN+rVV10 structure": [6.31, 6.31, 5.86], "PBEsol": [6.31, 6.31, 5.85], "LDA": [6.37, 6.37, 5.88]}, "along b (the most polarisable axis in PBEsol)": {"static_permittivity's_numerical_range": {"r²SCAN+rVV10": [41.4, 42.5], "PBEsol": [43.9, 45.3], "LDA": [37.5, 38.5]}, "permittivity_between_fields_of_±1_MV_per_cm": {"r²SCAN+rVV10": 41.7, "PBEsol": 44.3, "LDA": 37.8}, "polarisation_gained_in_each_field_uC_per_cm2": {"r²SCAN+rVV10": [3.61, 3.6], "PBEsol": [3.82, 3.84], "LDA": [3.27, 3.26]}, "energy_stored_in_each_field_J_per_cm3": {"r²SCAN+rVV10": [1.8, 1.8], "PBEsol": [1.9, 1.91], "LDA": [1.63, 1.63]}}, "soft_mode_along_a_b_c_per_cm": {"r²SCAN+rVV10": [258, 258, 337], "PBEsol": [249, 249, 276], "LDA": [258, 258, 343]}, "its_share_of_the_ions'_permittivity": {"r²SCAN+rVV10": [0.24, 0.24, 0.15], "PBEsol": [0.23, 0.23, 0.12], "LDA": [0.19, 0.19, 0.14]}, "the_cell's_lowest_and_highest_optical_vibration_per_cm": {"PBEsol": [41, 3442]}, "gap_eV": {"r²SCAN+rVV10": 2.44, "PBEsol": 2.05, "LDA": 2.07, "HSE06": 3.64, "dielectric-dependent hybrid": 3.55}, "dielectric-dependent_hybrid's_share_of_exact_exchange": 0.162, "space_group": {"r²SCAN+rVV10": "C2, whose arrangement is itself polar", "PBEsol": "C2, whose arrangement is itself polar", "LDA": "C2, whose arrangement is itself polar"}, "a_b_c_A": {"r²SCAN+rVV10": [3.76, 3.76, 10.205], "PBEsol": [3.756, 3.756, 10.233], "LDA": [3.719, 3.719, 10.157]}, "angles_deg": {"r²SCAN+rVV10": [90.5, 90.5, 90.0], "PBEsol": [90.0, 90.0, 90.1], "LDA": [90.1, 90.1, 90.1]}, "volume_per_formula_unit_A3": {"r²SCAN+rVV10": 36.06, "PBEsol": 36.1, "LDA": 35.13}, "mean_polar_shift_of_Ti_along_a_b_c_A": {"r²SCAN+rVV10": [0.024, -0.024, 0.0], "PBEsol": [0.023, -0.023, 0.0], "LDA": [0.022, -0.022, 0.0]}, "polarisation_of_the_ions'_shifts_by_formal_charges_uC_per_cm2": {"r²SCAN+rVV10": 2.5, "PBEsol": 3.0, "LDA": 2.4}, "what_explains_them_in_r²SCAN+rVV10": {"by_element": {"Ti": {"mean_bond_A": 1.94, "shortest_bond_A": 1.789, "coordination": 5.7, "largest_shift_A": 0.29, "mean_PBEsol_born_charge_along_a_b_c_e": [6.18, 6.18, 5.5]}, "Ba": {"mean_bond_A": 2.518, "shortest_bond_A": 2.471, "coordination": 6.0, "largest_shift_A": 0.26, "mean_PBEsol_born_charge_along_a_b_c_e": [2.78, 2.78, 3.16]}, "O": {"largest_shift_A": 0.99, "mean_PBEsol_born_charge_along_a_b_c_e": [-3.02, -3.02, -2.7]}, "H": {"mean_bond_A": 0.971, "shortest_bond_A": 0.971, "coordination": 1.0, "largest_shift_A": 0.66, "mean_PBEsol_born_charge_along_a_b_c_e": [0.53, 0.53, 0.36]}}, "framework's_bonds": {"ideal": 96, "lost": 2, "new": 0}, "valence_edge": {"over_the_mean_potential_at_the_oxygen_cores_eV": 122.6, "elements'_shares": {"O": 0.97}}, "conduction_edge": {"over_the_mean_potential_at_the_oxygen_cores_eV": 125.03, "elements'_shares": {"Ti": 0.96}}}, "changes": {"from": "anatase TiO₂, stress-free", "1000 over the mean static permittivity": {"r²SCAN+rVV10": 5.6, "PBEsol": 5.8, "LDA": 6.7, "methods_agree_on_the_sign": "yes"}, "the permittivity between fields of ±1 MV/cm along the most polarisable axis": {"r²SCAN+rVV10": -15.6, "PBEsol": -18.3, "LDA": -15.3, "methods_agree_on_the_sign": "yes"}, "the gap, in eV": {"r²SCAN+rVV10": -0.11, "PBEsol": -0.09, "LDA": -0.04, "HSE06": -0.05, "dielectric-dependent hybrid": 0.05, "methods_agree_on_the_sign": "no"}}, "r²SCAN+rVV10_structure": {"cell_A": [[7.519, -0.003, -0.036], [-0.003, 7.519, -0.036], [-0.042, -0.043, 10.205]], "fractional_positions": {"Ti": "0.0063 0.9926 0.0043; 0.2574 0.2437 0.4957; 0.0076 0.2424 0.2500; 0.2585 0.9915 0.7500; 0.9871 0.4876 0.0240; 0.2619 0.7471 0.4924; 0.0054 0.7505 0.2456; 0.2331 0.4903 0.7370; 0.5029 0.9881 0.0076; 0.7624 0.2629 0.4760; 0.4995 0.2446 0.2544; 0.7597 0.0169 0.7630; 0.4961 0.4826 0.0257; 0.7674 0.7539 0.4743; 0.5034 0.7466 0.2500", "Ba": "0.7262 0.5238 0.7500", "O": "0.0084 0.9974 0.2012; 0.2429 0.2391 0.6920; 0.0056 0.2184 0.4462; 0.2561 0.9586 0.9569; 0.2914 0.9939 0.5431; 0.0316 0.2444 0.0538; 0.2526 0.2416 0.2988; 0.0109 0.0071 0.8080; 0.9986 0.4958 0.2175; 0.2476 0.7489 0.6948; 0.0095 0.7800 0.4435; 0.2455 0.5644 0.0423; 0.2305 0.4956 0.5417; 0.9714 0.7516 0.0513; 0.2545 0.7509 0.2945; 0.0405 0.4906 0.8387; 0.4991 0.9955 0.2055; 0.7594 0.2095 0.6613; 0.4984 0.2786 0.4487; 0.7544 0.0195 0.9583; 0.6856 0.0045 0.4577; 0.4700 0.2405 0.0565; 0.7542 0.2514 0.2825; 0.5011 0.0024 0.8052; 0.5027 0.4941 0.2157; 0.7675 0.8238 0.6581; 0.5010 0.7207 0.4468; 0.7438 0.4728 0.9970; 0.7772 0.5062 0.5030; 0.5293 0.7490 0.0532; 0.7559 0.7473 0.2843; 0.4262 0.4825 0.8419", "H": "0.2470 0.6849 0.0089; 0.5651 0.0030 0.4911"}}, "run_times": ["a search with the learned potential PET-MAD (50 atoms): 580 s on 16 vCPUs (AMD EPYC).", "a search with the learned potential PET-MAD (50 atoms): 754 s on 32 vCPUs (AMD EPYC).", "PBEsol relaxation in VASP, 4 runs (50 atoms): 541 to 708 s each on 32 vCPUs (AMD EPYC).", "PBEsol forces on displaced atoms in VASP, 7 runs (50 atoms): 2,017 to 2,611 s each on 32 vCPUs (AMD EPYC, Intel Xeon).", "r²SCAN+rVV10 relaxation in VASP, 3 runs (50 atoms): 849 to 1,694 s each on 32 vCPUs (AMD EPYC).", "PBEsol permittivity and Born charges by perturbation theory in VASP, 2 runs (50 atoms): 1,840 to 1,917 s each on 32 vCPUs (AMD EPYC).", "r²SCAN+rVV10 forces on displaced atoms in VASP, 6 runs (50 atoms): 765 to 2,422 s each on 32 vCPUs (AMD EPYC, Intel Xeon).", "r²SCAN+rVV10 relaxation under constant forces in VASP, 2 runs (50 atoms): 1,022 to 1,272 s each on 32 vCPUs (AMD EPYC, Intel Xeon).", "r²SCAN+rVV10 levels on a fine mesh in VASP (50 atoms): 1,883 s on 32 vCPUs (AMD EPYC).", "PBEsol relaxation under constant forces in VASP, 2 runs (50 atoms): 187 to 374 s each on 32 vCPUs (AMD EPYC, Intel Xeon).", "PBEsol levels on a fine mesh in VASP, 2 runs (50 atoms): 1,035 to 1,060 s each on 32 vCPUs (AMD EPYC).", "LDA relaxation in VASP (50 atoms): 531 s on 32 vCPUs (AMD EPYC).", "LDA forces on displaced atoms in VASP, 4 runs (50 atoms): 456 to 1,643 s each on 32 vCPUs (AMD EPYC).", "LDA permittivity and Born charges by perturbation theory in VASP (50 atoms): 2,740 s on 32 vCPUs (Intel Xeon).", "LDA relaxation under constant forces in VASP, 2 runs (50 atoms): 446 to 644 s each on 32 vCPUs (AMD EPYC, Intel Xeon).", "LDA levels on a fine mesh in VASP (50 atoms): 1,189 s on 32 vCPUs (AMD EPYC).", "HSE06 single point in VASP (50 atoms): 1,707 s on 32 vCPUs (AMD EPYC).", "dielectric-dependent hybrid single point in VASP (50 atoms): 1,194 s on 32 vCPUs (Intel Xeon)."]}